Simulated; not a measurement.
{"formula": "BaNb2N4", "space_group": "Cc", "property": "large polarons", "method": {"name": "r²SCAN, by Fröhlich's model and Feynman's solution of it, from the band masses, the Born charges and the vibrations at Γ", "program": "dft", "known_error": "In our tests on six simple semiconductors and halides, the electrons' coupling lay within 20% of the value that follows from measurements in five (listed by Devreese, arXiv:cond-mat/0004497) and was half of it in CuCl (whose measured phonon we took from memory), and holes, edges of d or f bands and compounds of Pb, Bi or Po weren't tested."}, "notes": ["Masses are in electron masses, at the polar phonons' energy from each band edge, and α is the Fröhlich coupling. The model leaves out short-range forces, which can trap a carrier whatever its α.", "Here k is in the reciprocal vectors of the cell that is given.", "The remaining notes are on the crystal's structure and ground state.", "The gap in r²SCAN is typically 20 to 30% too narrow, by our tests."], "caution": "The crystal's structure or ground state is in some doubt; see the notes after the results.", "values": {"electron_frohlich_coupling": 2.3, "electron_polaron_binding_meV": 143, "electron_polaron_mass_m_e": 3.0, "hole_frohlich_coupling": 3.13, "hole_polaron_binding_meV": 196, "hole_polaron_mass_m_e": 7.5, "mean_longitudinal_polar_phonon_meV": 60}, "structure": {"cell": {"a": 8.488, "b": 13.974, "c": 6.138, "beta": 131.95}, "sites": [["Ba", "4a", 0, 0.1119, 0], ["Nb", "4a", 0.0862, 0.434, 0.7218], ["Nb", "4a", 0.2708, 0.2239, 0.7625], ["N", "4a", 0.0292, 0.2394, 0.3504], ["N", "4a", 0.197, 0.4816, 0.5495], ["N", "4a", 0.2236, 0.3169, 0.9425], ["N", "4a", 0.2859, 0.0954, 0.912]], "relaxed_in": "r²SCAN", "starting_structure": "a calculated one from the Alexandria database"}, "ground_state": {"method": "r²SCAN", "program": "dft", "energy_above_hull_meV_per_atom": 39, "magnetic_order": "none"}, "notes_on_the_results": {"notes": ["ε∞ is 5.87 and ε₀ is 14.5, and 1/ε∞ − 1/ε₀, as a mean over directions, is 0.101. The longitudinal polar modes that screen most lie between 12 and 109 meV. One mean stands for them only roughly.", "Electrons, at a point near k = (0.04, 0, 0.43): the conductivity mass is 1.8, and α uses ⟨√m⟩² = 1.9. Summed over the polar modes, α is 2.30, and with a mean phonon of 61 meV the length √(ħ/2mω) is 5.8 Å. The polaron is bound by 143 meV, and its mass is 3.0. With the band's anisotropy, the coupling adds to the polaron's mass, to first order, as α = 2.75 would in a round band. By direction and band, the masses run from about 0.87 to 7.8 or more, so one mass stands for them only roughly. So heavy a carrier, with so short a length, may really be a small polaron, which this model doesn't describe. Another valley at a point near k = (0.45, 0, −0.44), 0.08 eV further from the gap, is left out.", "Holes, at Γ: the conductivity mass is 3.6, and α uses ⟨√m⟩² = 3.4. Summed over the polar modes, α is 3.13, and with a mean phonon of 60 meV the length √(ħ/2mω) is 4.3 Å. The polaron is bound by 196 meV, and its mass is 7.5. With the band's anisotropy, the coupling adds to the polaron's mass, to first order, as α = 3.49 would in a round band. By direction and band, the masses run from about 1.7 to 6.1 or more, so one mass stands for them only roughly. So heavy a carrier, with so short a length, may really be a small polaron, which this model doesn't describe.", "Each band within 0.12 eV of an edge is calculated out to 0.4 Å⁻¹ from it, and interpolated smoothly between the calculated directions. The conductivity mass is from the carriers' mean squared speed in those bands, by Boltzmann's weights. Their kT is set to two fifths of the phonons' energy, so that a parabolic band's current would be carried at that energy.", "For the coupling and the range of masses, a band is taken as a parabola in each direction, which understates α and the polaron's mass where it flattens further out. Where it doesn't reach the phonons' energy, the parabola is fitted where it comes nearest to that, and is rough. In the coupling, a split-off band counts by its Boltzmann factor at 300 K, or is left out if it's over 0.04 eV away and flat in some direction. A polaron's mass is the conductivity mass times the factor that Feynman's whole solution gives for the ellipsoid that best fits its band.", "The remaining notes are on the crystal's structure and ground state.", "The crystal lies 39 meV per atom above another structure of this formula, one from the Materials Project in space group Pa-3."]}, "run_times": {"this_property": ["r²SCAN DFPT Γ-point phonons, permittivity and Born charges with their ground state (14 atoms, 60 k-points, further k-points of its own for the field's response): 71 s on 16 vCPUs (Intel Xeon).", "r²SCAN single point with band energies, 2 runs (14 atoms, 36 k-points): 21 s (bands at 105 k-points) and 24 s (bands at 197 k-points) on 16 vCPUs (Intel Xeon).", "r²SCAN single point with band energies, 4 runs (14 atoms, 36 k-points): from 16 s (bands at 1 k-point) to 34 s (bands at 20 k-points) on 4 vCPUs (Intel Xeon), summing to 1.8 min.", "Together these used 38 vCPU-minutes."]}}